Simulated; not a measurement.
{"material": "rutile TiO₂ with 2 Y for Ti and 1 O vacancy in 12 formula units, in the lowest arrangement found, stress-free", "wanted": "its energy against competing phases", "series": ["rutile TiO₂ with 2 M for Ti and 1 O vacancy in 12 formula units, in the lowest arrangement found, stress-free: M changes", "rutile TiO₂ with n times 2 Y for Ti and 1 O vacancy, in the lowest arrangement found, stress-free: the share changes"], "method": "Plane-wave PAW DFT in VASP 6.6.1 (a patched build, r10 and r13), at 0 K and without spin, in a neutral periodic cell, Ti₁₀Y₂O₂₃. It has a cutoff of 600 eV, mostly the GW potentials, a correction for Pulay stress, and 8 k-points, moved a quarter of a step off Γ. The learned potential PET-MAD relaxed all 38 distinct arrangements of the added and missing atoms. It then searched for distortions from 212 shaken starts, and PBEsol relaxed its lowest 7 minima and went on from the lowest. The arrangements had two searches, of which the second and longer favoured symmetric ones, and replaced the first only if PBEsol put it 3 meV per formula unit lower. As the cell repeats, its added Y atoms form endless sheets of sites under 4.7 Å apart. Each functional relaxed the atoms and the lattice itself, and went on downhill wherever a vibration at Γ was unstable, alone or with a strain, whose stiffness was taken from the learned potential. So only distortions with this cell's period were tried. Since the functionals then had different forms of the rutile cell, PBEsol relaxed another functional's form too. That gave no minimum of this phase over 0.5 meV per formula unit below the one that each functional already had, which may be such a form itself. Each other phase has its own search and relaxations, in a cell and on a k-mesh of its own. The α-PbO₂-type cell had no test of its vibrations in DFT. For the α-PbO₂-type cell, each functional relaxed PBEsol's lowest form and at least one other, which PBEsol put within 20 meV per formula unit of its lowest, or within 5 meV for each 1% less volume, and which was over 2% denser or the first search's lowest. Each kept its own lowest that was still that phase. In r²SCAN+rVV10 and the LDA the kept form came from a start that PBEsol had put higher. The other functionals then relaxed each such form too, and took it if it was lower and still that phase. PBEsol had put 3 other forms of the anatase cell, with up to 10.0% less volume, within 21 meV per formula unit of its own, so r²SCAN+rVV10 and the LDA then relaxed them too. Since the functionals then had different forms of the anatase cell, PBEsol relaxed another functional's form too. That gave no minimum of this phase over 0.5 meV per formula unit below the one that each functional already had, which may be such a form itself. Each functional's values are for the lowest minimum of this phase that it reached, to within 0.5 meV per formula unit, and any force constants that it takes from PBEsol are for PBEsol's own relaxation of that form or of its start. HSE06's energies are for the r²SCAN+rVV10 structures, as PBEsol's on a fine k-mesh plus the hybrid's change from it on a coarse one. For the anatase and α-PbO₂-type cells it has the lower of two: on the form that r²SCAN+rVV10 kept, and on that functional's relaxation of the one that PBEsol had chosen.", "definitions": "A formula unit is that of the undoped host, TiO₂, with its share of any added or missing atoms. Energies have no zero-point or thermal part, and no surfaces. A cell's framework is the bonds of the cations on Ti's sites, up to 1.3 times each one's mean length. The cell counts as its phase while it keeps most of the ideal framework's bonds, gains few others, and keeps roughly its shape, so it may be tilted, distorted, or rebuilt around a dopant. Coordinations are Hoppe's effective ones.", "known_errors": ["Against measurements, where the first method is judged by marks that were set beforehand.", "The enthalpy from undoped rutile to anatase, brookite and α-PbO₂-type TiO₂, in r²SCAN+rVV10, PBEsol, the LDA and HSE06: 3 changes are off by 169%, 287%, 240% and 305% of their mean size (mark 50%); the sign is right in 0, 0, 0 and 0 of 3 (mark 100%). That misses.", "Every method here puts undoped anatase, brookite and α-PbO₂-type TiO₂ below rutile, though all three are measured to lie above it.", "In four cases, finer k-meshes moved these energies by up to 1.5 meV per formula unit (6% of that difference), and HSE06's by up to 4 meV (1% of that one).", "A doped cell is one arrangement, and not an average over them. So the arrangement, and the cell's shape, can decide the sign of a change, and of a trend with the share.", "The learned potential slightly favours polar forms. Of the first 135 cells that were searched again from another seed, two ended lower, by 1 and 4 meV per formula unit. "], "doubts": ["Some of these results are doubtful; see the notes after them."], "the α-PbO₂-type phase's energy over the rutile one's, in meV per formula unit": {"PBEsol": -69.0, "LDA": -89.4, "HSE06": -54.2, "methods_agree_on_the_sign": "yes"}, "changes": {"from": "rutile TiO₂, stress-free", "the α-PbO₂-type phase's energy over the rutile one's, in meV per formula unit": {"PBEsol": -46.6, "LDA": -60.9, "HSE06": -48.0, "methods_agree_on_the_sign": "yes"}}, "notes_on_the_results": {"doubts": ["The rutile cell ends in another form in PBEsol than in the LDA, so their values are for different structures, in which some distances differ by about 0.7 Å or more, even at one volume.", "The rutile cell is partly rebuilt, since in the LDA its framework has 1 bond that the ideal phase lacks.", "The anatase cell ends in another form in PBEsol than in r²SCAN+rVV10 and the LDA, so their values are for different structures, in which some distances differ by about 1.4 Å or more, even at one volume.", "The anatase cell may be better seen as another phase, since in r²SCAN+rVV10 and the LDA 6 of its Ti's octahedra have twisted into trigonal prisms.", "The anatase cell is partly rebuilt, since in r²SCAN+rVV10 and the LDA its framework has 6 bonds that the ideal phase lacks.", "The functionals end in different forms of the anatase cell, whose framework's bonds number 74 in r²SCAN+rVV10, 68 in PBEsol and 74 in the LDA.", "The α-PbO₂-type cell ends in another form in PBEsol than in r²SCAN+rVV10 and the LDA, so their values are for different structures, in which some distances differ by about 1.9 Å or more, even at one volume.", "The α-PbO₂-type cell is partly rebuilt, since in r²SCAN+rVV10 its framework has 5 bonds that the ideal phase lacks.", "The α-PbO₂-type cell is partly rebuilt, since in PBEsol its framework has 2 bonds that the ideal phase lacks.", "The α-PbO₂-type cell is partly rebuilt, since in the LDA its framework has 7 bonds that the ideal phase lacks.", "HSE06's energy for the anatase cell isn't for the form that r²SCAN+rVV10 kept, but for another of that functional's relaxed forms, which HSE06 puts 73 meV per formula unit lower.", "HSE06's energy for the α-PbO₂-type cell isn't for the form that r²SCAN+rVV10 kept, but for another of that functional's relaxed forms, which HSE06 puts 30 meV per formula unit lower."]}, "run_times": ["a search with the learned potential PET-MAD, 3 runs (35 atoms): 140 to 448 s each on 16 vCPUs (AMD EPYC, Intel Xeon).", "a search with the learned potential PET-MAD, 3 runs (35 atoms): 340 to 439 s each on 32 vCPUs (AMD EPYC).", "PBEsol permittivity and Born charges by perturbation theory in Quantum ESPRESSO (35 atoms): 1,811 s on 32 vCPUs (AMD EPYC).", "PBEsol forces on displaced atoms in Quantum ESPRESSO, 3 runs (35 atoms): 380 to 711 s each on 32 vCPUs (AMD EPYC, Intel Xeon)."]}